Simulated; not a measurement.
{"formula": "Ba8Cr3N8", "space_group": "C2/m", "property": "electric field gradients and quadrupole couplings", "method": {"name": "r²SCAN", "program": "dft", "known_error": "In our tests on 74 crystals, none a known magnet or with a U, 83 quadrupole couplings lay typically 10% from the measured ones, but small ones can be far off, and in four salts with nearly degenerate d orbitals Fe's Mössbauer splittings were mostly 1.6 to 3 times too large."}, "notes": ["The gradients are for atoms at rest. Vzz is the tensor's principal value of largest size. A coupling is the size of eQVzz/h, for the isotope's tabulated quadrupole moment Q (Stone, IAEA, INDC(NDS)-0833, 2021). A site's number counts its element's sites in the structure's order.", "The gradients are those of the magnetic state, whose order, uneven filling of the orbitals or slight distortion can give a site a gradient or an asymmetry that the structure's symmetry forbids. Where it makes a site's atoms differ, the largest is given. An NQR line leaves out the hyperfine field of that order, which would split it.", "The remaining notes are on the crystal's structure and ground state.", "r²SCAN can choose the wrong magnetic order, or give one to a crystal that really has none.", "r²SCAN puts the magnetic metals Cr, Fe and Co too low in energy beside many of their compounds, so this crystal's energy above the hull may be too high."], "caution": "Some of these results are doubtful; see the notes after them.", "structure": {"cell": {"a": 20.214, "b": 5.61, "c": 8, "beta": 106.86}, "sites": [["Ba", "4i", 0.0989, 0, 0.4446], ["Ba", "4i", 0.1675, 0, 0.9664], ["Ba", "4i", 0.2995, 0, 0.6988], ["Ba", "4i", 0.4687, 0, 0.2273], ["Cr", "2a", 0, 0, 0], ["Cr", "4i", 0.3132, 0, 0.2994], ["N", "4i", 0.023, 0, 0.8025], ["N", "4i", 0.233, 0, 0.3332], ["N", "4i", 0.3192, 0, 0.0918], ["N", "4i", 0.387, 0, 0.4745]], "relaxed_in": "r²SCAN", "starting_structure": "a guess, made by putting other elements into a known structure and scaling its cell"}, "values": {"sites": {"Ba1": {"Vzz_1e21_V_per_m2": 10.3, "asymmetry": 0.16, "isotope": "137Ba", "quadrupole_coupling_size_MHz": 58.7, "highest_NQR_line_MHz": 29.5}, "Ba2": {"Vzz_1e21_V_per_m2": -13.1, "asymmetry": 0.94, "isotope": "137Ba", "quadrupole_coupling_size_MHz": 74.5, "highest_NQR_line_MHz": 42.4}, "Ba3": {"Vzz_1e21_V_per_m2": 9.8, "asymmetry": 0.94, "isotope": "137Ba", "quadrupole_coupling_size_MHz": 55.9, "highest_NQR_line_MHz": 31.8}, "Ba4": {"Vzz_1e21_V_per_m2": 11.8, "asymmetry": 0.67, "isotope": "137Ba", "quadrupole_coupling_size_MHz": 67.4, "highest_NQR_line_MHz": 36.1}, "Cr1": {"Vzz_1e21_V_per_m2": -19.3, "asymmetry": 0.1, "isotope": "53Cr", "quadrupole_coupling_size_MHz": 70.2, "highest_NQR_line_MHz": 35.1}, "Cr2": {"Vzz_1e21_V_per_m2": 12.8, "asymmetry": 0.03, "isotope": "53Cr", "quadrupole_coupling_size_MHz": 46.6, "highest_NQR_line_MHz": 23.3}, "N1": {"Vzz_1e21_V_per_m2": -3.43, "asymmetry": 0.2, "Vzz_axis": "towards a neighbouring Cr", "isotope": "14N", "quadrupole_coupling_size_MHz": 1.7, "highest_NQR_line_MHz": 1.36}, "N2": {"Vzz_1e21_V_per_m2": 4.21, "asymmetry": 0.22, "Vzz_axis": "along b", "isotope": "14N", "quadrupole_coupling_size_MHz": 2.08, "highest_NQR_line_MHz": 1.68}, "N3": {"Vzz_1e21_V_per_m2": 4.33, "asymmetry": 0.41, "Vzz_axis": "along b", "isotope": "14N", "quadrupole_coupling_size_MHz": 2.14, "highest_NQR_line_MHz": 1.83}, "N4": {"Vzz_1e21_V_per_m2": 4.01, "asymmetry": 0.43, "Vzz_axis": "along b", "isotope": "14N", "quadrupole_coupling_size_MHz": 1.98, "highest_NQR_line_MHz": 1.7}}}, "ground_state": {"method": "r²SCAN", "program": "dft", "energy_above_hull_meV_per_atom": 83, "magnetic_order": "antiferromagnetic"}, "notes_on_the_results": {"notes": ["By Löwdin's projections, N2's p orbital along the axis of Vzz holds 1.25 electrons, and the two across it 1.41 each on average; N3's p orbital along the axis of Vzz holds 1.24 electrons, and the two across it 1.41 each on average; N4's p orbital along the axis of Vzz holds 1.26 electrons, and the two across it 1.41 each on average. These counts move charge from anions to cations, so they compare only between sites with like neighbours, and to about 0.03 electron. In our tests an imbalance of under 0.2 electron followed the gradient poorly.", "Where the asymmetry is near 1, Vzz's sign and axis say little.", "The remaining notes are on the crystal's structure and ground state.", "In its magnetic order, a distortion strains the crystal by up to 0.5% and shifts atoms by up to 0.03 Å, which is averaged out in the structure that is given.", "Calculated moments can open a gap as narrow as this crystal's in one that is really a metal, as r²SCAN's do in TaSe₂, though a real gap may also be wider."]}, "run_times": {"this_property": ["r²SCAN single point with electric field gradients (38 atoms, 120 k-points, spin-polarised): 6.0 min on 16 vCPUs (AMD EPYC).", "r²SCAN single point (38 atoms, 120 k-points, spin-polarised): 4.3 min on 16 vCPUs (AMD EPYC).", "Together these used 2.8 vCPU-hours."]}}